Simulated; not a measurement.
{"formula": "SrPuN2", "space_group": "R-3m", "property": "Bader charges", "method": {"name": "r²SCAN, with Bader's analysis of the density", "program": "our DFT code", "known_error": "In our tests on over 100 crystals, our DFT code's and VASP's mean charges of an element differed by 0.01 e in the median, and by about 0.3 e at most, in perchlorates, where our DFT code's match a calculation with all the electrons."}, "notes": ["A Bader charge is not an oxidation state: in a salt it's usually smaller, and in an alloy it also counts how the atoms share the space.", "Our own script averages the atoms' charges, and gives any maximum of the density on a bond between two like atoms of a non-metal or metalloid to those atoms.", "The values leave out spin–orbit coupling.", "The remaining notes are on the crystal's structure and ground state.", "A partly filled 5f shell has several states in r²SCAN, and a calculation can end in one that is up to 0.1 eV per atom above the lowest, with another gap and another ranking of the magnetic orders.", "r²SCAN puts the filled 5f levels of plutonium too high and the empty ones too low, so the real gap may be much wider than r²SCAN's.", "With spin–orbit coupling a gap in r²SCAN is usually too narrow, so it needn't be nearer the real one than the gap without.", "r²SCAN can choose the wrong magnetic order, or give one to a crystal that really has none."], "caution": "The crystal's structure or ground state is in some doubt; see the notes after the results.", "values": {"mean_charges_e": {"Sr": 1.42, "Pu": 1.97, "N": -1.69}, "mean_basin_volumes_Å3": {"Sr": 17.3, "Pu": 17.4, "N": 15.7}}, "structure": {"cell": {"a": 3.592, "c": 17.732}, "sites": [["Sr", "3a", 0, 0, 0], ["Pu", "3b", 0, 0, 0.5], ["N", "6c", 0, 0, 0.2336]], "relaxed_in": "r²SCAN", "starting_structure": "a calculated one from the Alexandria database"}, "ground_state": {"method": "r²SCAN", "program": "our DFT code", "energy_above_hull_meV_per_atom": 0, "magnetic_order": "ferromagnetic"}, "notes_on_the_results": {"notes": ["The remaining notes are on the crystal's structure and ground state.", "The ground state's moments on plutonium are the spins alone, without the orbital moments that spin–orbit coupling brings. The real moments on plutonium, and their order, may be quite different, or they may vanish.", "The gap depends on the magnetic order: on the k-points of the final runs in r²SCAN, an order with opposed spins at +5.5 meV per Pu has a gap about 0.4 eV wider than the given order's."]}, "run_times": {"this_property": ["Our DFT code, r²SCAN single point with Bader charges (4 atoms, 784 k-points, spin-polarised): 38 s on 4 vCPUs (Intel Xeon)."]}}